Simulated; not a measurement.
{"formula": "Mg2CdS3", "space_group": "Fdd2", "property": "point defect", "of": {"defect": "In on Cd's site"}, "method": {"name": "r²SCAN supercell at one k-point, searched from several starting structures in PBEsol, corrected for its size, and set against HSE06's band edges", "program": "VASP 6.6.1, with our DFT code for the band edges and the permittivity, and pydefect 0.10.1 for the correction"}, "notes": ["Charges from +1 to −1 were calculated, in a supercell of 72 atoms whose images lie 11.5 Å apart. There, at one mean-value k-point, away from Γ, VASP relaxed eleven defect structures with PBEsol, and then, with r²SCAN, the best at each charge that the defect held. A relaxation stops, often at its first step in the second functional, once it is predicted to gain under 4 meV more in the first or 8 meV in the second, and that gain is counted. One that runs out of steps may have up to 50 meV left. The size correction (after Kumagai and Oba) uses a static permittivity of 7.0 to 7.1 by axis.", "The remaining notes are on the crystal's structure and ground state.", "The gap in r²SCAN is typically 20 to 30% too narrow, by our tests."], "caution": "Some of these results are doubtful; see the notes after them.", "values": {"host_band_gap_eV": 3.57, "stable_charges": [1, 0], "further_charges_may_be_stable": true, "transition_levels": [{"charges": "+1/0", "above_valence_band_eV": null, "below_conduction_band_eV": null}], "formation_energy_with_fermi_level_at_valence_band_top_eV": {"+1": -2.14, "0": null, "-1": 4.5}, "formation_energy_with_fermi_level_in_mid_gap_eV": -0.35, "growth_for_these_energies": {"favours_the_defect": "most", "chemical_potentials_from_elements_at_0_K_eV": {"In": -0.13, "Cd": -0.34}, "in_equilibrium_with": ["the phases into which the crystal would decompose, in its place", "solid CdS from the Materials Project", "solid InS from the Materials Project"]}, "unpaired_electrons": {"+1": 0, "0": 1}}, "structure": {"cell": {"a": 8.102, "b": 24.308, "c": 11.464}, "sites": [["Mg", "8a", 0, 0, 0], ["Mg", "8a", 0, 0, 0.4994], ["Mg", "16b", 0.0008, 0.166, 0.4989], ["Cd", "16b", 0.0007, 0.3319, 0.4992], ["S", "16b", 0.0003, 0.2464, 0.3703], ["S", "16b", 0.0077, 0.0814, 0.8751], ["S", "16b", 0.0073, 0.4171, 0.8775]], "relaxed_in": "r²SCAN", "starting_structure": "a calculated one from the Alexandria database"}, "ground_state": {"method": "r²SCAN", "program": "our DFT code", "energy_above_hull_meV_per_atom": 21, "magnetic_order": "none"}, "notes_on_the_results": {"notes": ["Aligned by the mean electrostatic potential, HSE06's valence-band top lies 0.42 eV below r²SCAN's, and its conduction-band bottom 0.08 eV above r²SCAN's, whose gap is 3.07 eV with the supercell's settings. Unless it is said below, a deep level stays put while those edges move, so its depth changes by that edge's shift.", "It isn't known whether the defect can turn negative.", "At a charge of +1, it has 4 S at 2.49 Å, where Cd had 4 S at 2.55 Å. At a charge of 0 the defect has the localised electron. 42% of its orbital is on one In, with 51% in all on four S nearby. The In's 4 bonds to S, of 2.49 Å, lengthen by 0.19 Å.", "At a charge of −1 it or the atoms near it can rearrange, but the best such structure that was found misses being stable by 0.33 eV where it comes nearest: it has 4 S at 2.82 to 2.95 Å and 1 Mg at 3.43 Å, where Cd had 4 S at 2.55 Å, and lies 0.7 Å off the site.", "These energies put the crystal 21 meV per atom above its competing phases of other formulas, which is within the functional's error, so it is taken as level with them, which narrows the chemical potentials' range or fixes them.", "The following capture's numbers are only for information, and aren't settled, since the energy of one of its two charges isn't. At a charge of 0 the defect can capture a hole from the valence-band top, which frees 2.73 eV. The atoms then move, by 2.8 amu^½ Å in mass-weighted distance, and give 0.87 eV to phonons, so the emission peaks at 1.87 eV. Of that relaxation, 0.15 eV is the correction for the cell's size, mostly for the ions' polarisation beyond it. The motion and its forces are only those within the cell. By the forces that set off that motion, the phonons' mean energy is 33 meV, and so the Huang–Rhys factor is 26. That makes the band 0.40 eV wide at half its height in the cold, and 0.53 eV at 300 K. The two states' parabolas cross 1.0 eV up, which is the classical barrier to capture without light. Any error in HSE06's gap passes into these energies.", "At a charge of 0 the electron is loosely trapped. In our tests such ones came out up to 1.1 eV deeper than in HSE06, so that charge's energy and levels aren't settled.", "These numbers aren't settled, and are only for information. With the Fermi level at the valence-band top, the formation energy came out at 0.60 eV at a charge of 0. A localised carrier's energy is from an orbital of the distorted cell without it, and moves with its band edge from r²SCAN to HSE06. Counted from the valence-band top, the runs put the level (+1/0) at 2.73 eV.", "With the Fermi level less than 2.14 eV above the valence-band top its energy is below zero, so it would form until it had pushed the Fermi level back.", "Only the nearest neighbours are listed, so longer bonds may be left out. HSE06 often makes so wide a gap too narrow, by a few tenths of an eV or, in the widest, by over 2 eV, so levels may lie further from one edge or both than is given, and one just inside the true gap may be missed. The edges' error also passes into the formation energies of charged states, and of those with a shallow or localised carrier."], "on_the_method": {"known_error": "Twenty donors' levels were 0.15 eV from measured ones on average, but the seven deeper than 0.1 eV were 0.4 off and the worst 1.4; formation energies were 0.5 eV off for Schottky and Frenkel pairs, nearly all in halides, and a like calculation of neutral oxygen vacancies was 0.8 eV off."}}, "run_times": {"this_property": ["Our DFT code, r²SCAN single point (24 atoms, 25 k-points): 18 s on 4 vCPUs (Intel Xeon 6975P-C).", "Our DFT code, HSE06 single point (24 atoms, 15 k-points): 1.9 min on 16 vCPUs (Intel Xeon).", "Our DFT code, r²SCAN single point with band energies (24 atoms, 32 k-points, bands at 4 k-points): 29 s on 4 vCPUs (Intel Xeon 6975P-C).", "Our DFT code, r²SCAN DFPT Γ-point phonons, permittivity and Born charges with their ground state (24 atoms, 25 k-points, further k-points of its own for the field's response): 98 s on 16 vCPUs (AMD EPYC).", "pydefect, finite-size charge corrections, 15 runs: 2 to 4 s each on 4 vCPUs (AMD EPYC), summing to 34 s.", "Its runs, timed or not, include those on the perfect crystal, and any on an element, but not those behind its hull of competing phases."]}}